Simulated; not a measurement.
{"formula": "Rb3Sr2NpSe6", "space_group": "C2/m", "property": "electric field gradients and quadrupole couplings", "method": {"name": "r²SCAN+rVV10", "program": "dft", "known_error": "In our tests on 74 crystals, none a known magnet or with a U, 83 quadrupole couplings lay typically 10% from the measured ones, but small ones can be far off, and in four salts with nearly degenerate d orbitals Fe's Mössbauer splittings were mostly 1.6 to 3 times too large."}, "notes": ["The gradients are for atoms at rest. Vzz is the tensor's principal value of largest size. A coupling is the size of eQVzz/h, for the isotope's tabulated quadrupole moment Q (Stone, IAEA, INDC(NDS)-0833, 2021). A site's number counts its element's sites in the structure's order.", "Spin–orbit coupling is left out, which can move the gradients at and beside Np. In our tests it moved some heavy elements' by next to nothing, and Bi's in Bi₂Se₃ by over half.", "The gradients are those of the magnetic state, whose order, uneven filling of the orbitals or slight distortion can give a site a gradient or an asymmetry that the structure's symmetry forbids. Where it makes a site's atoms differ, the largest is given. An NQR line leaves out the hyperfine field of that order, which would split it.", "The remaining notes are on the crystal's structure and ground state.", "A partly filled 5f shell has several states in r²SCAN, and a calculation can end in one that is up to 0.1 eV per atom above the lowest, with another gap and another ranking of the magnetic orders.", "The ground state's moments on neptunium are the spins alone, without the orbital moments that spin–orbit coupling brings. The real moments on neptunium, and their order, may be quite different, or they may vanish.", "r²SCAN puts the filled 5f levels of neptunium too high and the empty ones too low, so the real gap may be much wider than r²SCAN's.", "With spin–orbit coupling a gap in r²SCAN+rVV10 is usually too narrow, so it needn't be nearer the real one than the gap without.", "r²SCAN+rVV10 can choose the wrong magnetic order, or give one to a crystal that really has none."], "caution": "The crystal's structure or ground state is in some doubt; see the notes after the results.", "values": {"sites": {"Rb1": {"Vzz_1e21_V_per_m2": -5.66, "asymmetry": 0.4, "Vzz_axis": "at 37° to its shortest bond (to Se)", "isotope": "87Rb", "quadrupole_coupling_size_MHz": 18.3, "highest_NQR_line_MHz": 9.37}, "Rb2": {"Vzz_1e21_V_per_m2": -4.43, "asymmetry": 0.04, "Vzz_axis": "along c", "isotope": "87Rb", "quadrupole_coupling_size_MHz": 14.3, "highest_NQR_line_MHz": 7.14}, "Sr": {"Vzz_1e21_V_per_m2": 2.25, "asymmetry": 0.16, "isotope": "87Sr", "quadrupole_coupling_size_MHz": 16.6, "highest_NQR_line_MHz": 2.76}, "Np": {"Vzz_1e21_V_per_m2": null}, "Se1": {"Vzz_1e21_V_per_m2": 6.38, "asymmetry": 0.13}, "Se2": {"Vzz_1e21_V_per_m2": 6.33, "asymmetry": 0.07}}}, "structure": {"cell": {"a": 7.591, "b": 13.131, "c": 8.284, "beta": 107.79}, "sites": [["Rb", "2a", 0, 0, 0], ["Rb", "4g", 0, 0.3255, 0], ["Sr", "4h", 0, 0.1659, 0.5], ["Np", "2d", 0, 0.5, 0.5], ["Se", "4i", 0.269, 0, 0.7051], ["Se", "8j", 0.2185, 0.3488, 0.7027]], "relaxed_in": "r²SCAN+rVV10", "starting_structure": "a calculated one from the Alexandria database"}, "ground_state": {"method": "r²SCAN+rVV10", "program": "dft", "energy_above_hull_meV_per_atom": 25, "magnetic_order": "antiferromagnetic"}, "notes_on_the_results": {"notes": ["In 10²¹ V/m², Vzz comes out as +5.76 (asymmetry 0.21) at Np. That isn't given as a value, since the f shell may be partly filled, and this calculation can't be relied on for which of its orbitals are filled.", "The remaining notes are on the crystal's structure and ground state.", "The ground state's band edges weren't searched for again with spin–orbit coupling, so its gap with that may be too wide."]}, "run_times": {"this_property": ["r²SCAN+rVV10 single point with electric field gradients (24 atoms, 60 k-points, spin-polarised): 91 s on 16 vCPUs (Intel Xeon)."]}}